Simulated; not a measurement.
{"formula": "RbTlTcBr6", "space_group": "C2/c", "property": "magnetic ground state among collinear orders", "method": {"name": "r²SCAN+rVV10", "program": "dft", "known_error": "On insulators without a U in our tests, it told rightly whether a magnet has a net moment or is an antiferromagnet in 124 of 135, missed measured ordered moments by 0.4 μB on average, and gave an order to 9 of 22 that really have none. Its competing phases and elements may have used any of our builds. Put on one zero, their energies agreed within 0.13 meV per atom in nine of ten, but about one magnetic run in fifty ended in another state."}, "notes": ["The moments are spins alone, and a site's is that within a sphere whose radius is about 0.4 of its atom's shortest bond. That holds only a third to three quarters of a 4d or 5d ion's spin.", "A label such as Br2 counts that element's sites, in the structure's order.", "The values with spin–orbit coupling rest on a further run, with no atom moved and the spins started along c. All the others leave it out.", "Without a U, the gap in r²SCAN+rVV10 of a compound with moments on an open d shell can be several times too narrow."], "caution": "Some of these results are doubtful; see the notes after them.", "values": {"magnetic_order": "antiferromagnetic", "kind_of_order_is_decided_in_this_method": true, "net_moment_μB_per_formula_unit": 0.0, "site_moments_μB": {"Tc": [2.15, -2.15], "Br2": [0.03, -0.03], "Br3": [0.03, -0.03], "Br1": [0.03, -0.03]}, "with_spin_orbit": {"sizes_of_spin_moments_μB": {"Tc": 2.14}}, "without_it_on_the_same_k_points": {"sizes_of_spin_moments_μB": {"Tc": 2.15}}, "list_of_orders": [{"order": "the ground state's order (spins opposed in 2/3 of the Tc–Tc pairs at 7.53 Å)", "energy_meV_per_magnetic_atom": -8.5}, {"order": "spins opposed in half of the Tc–Tc pairs at 7.53 Å", "energy_meV_per_magnetic_atom": -8.5}, {"order": "spins opposed in 1/3 of the Tc–Tc pairs at 7.53 Å", "energy_meV_per_magnetic_atom": -8.4}, {"order": "spins opposed in all of the Tc–Tc pairs at 7.53 Å", "energy_meV_per_magnetic_atom": -0.5}, {"order": "parallel spins", "energy_meV_per_magnetic_atom": 0}]}, "structure": {"cell": {"a": 7.505, "b": 14.271, "c": 12.023, "beta": 91.87}, "sites": [["Rb", "4a", 0, 0, 0], ["Tl", "4e", 0, 0.3509, 0.25], ["Tc", "4e", 0, 0.6761, 0.25], ["Br", "8f", 0.1157, 0.4493, 0.6241], ["Br", "8f", 0.1235, 0.2008, 0.6239], ["Br", "8f", 0.2113, 0.1779, 0.137]], "relaxed_in": "r²SCAN+rVV10", "starting_structure": "a calculated one from the Alexandria database"}, "ground_state": {"method": "r²SCAN+rVV10", "program": "dft", "energy_above_hull_meV_per_atom": 105}, "notes_on_the_results": {"notes": ["By their coarse meshes of k-points, the list's energies can be several meV off.", "The crystal's relaxation began in space group P-31c with 18 atoms in the primitive cell, and didn't keep that symmetry.", "Spins are opposed in all of the Tc–Tc pairs at 7.29 Å and in half at 7.50 Å. The spins form alternating (100) layers, 3.8 Å apart. With its spins parallel, the net moment is 3.00 μB per formula unit, which counts the spin outside the spheres too.", "This is the lowest state found from 11 collinear starts. The list's distances and energies, per Tc, are from rougher runs with fewer k-points, on the structure relaxed from parallel spins. With the two compared states relaxed and with the full k-points, this state lies 11.6 meV per Tc below parallel spins. The list leaves out the state without moments, which lies at +1406."]}}